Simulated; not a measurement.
{"formula": "C6H6N2O5", "space_group": "P-1", "property": "relaxed structure and formation energy", "method": {"name": "r²SCAN+rVV10", "program": "dft", "known_error": "On molecular and organic crystals with hydrogen in our tests, none with a Hubbard U, it put 14 formation energies 0.1 eV per atom below their measured enthalpies, and made volumes 5% too small, on average. Its competing phases and elements may have used any of our builds. Put on one zero, their energies agreed within 0.13 meV per atom in nine of ten, but about one magnetic run in fifty ended in another state."}, "notes": ["The hull is built from a list of measured and predicted phases of these elements, in the same method. Most of those were relaxed by a learned potential and then loosely by DFT, which in a few left the potential's cell as it was.", "The formation energy leaves out zero-point energy, which matters with so much hydrogen.", "The cohesive energy is relative to free atoms, and not to free molecules.", "An organic compound can lie far above the hull and still keep, since its bonds change only over high barriers.", "The groups are judged by their atoms' distances, and leave out bonds to metals.", "A label such as C1 counts that element's sites, in the structure's order.", "The formation energy is relative to graphite, H₂ molecules, O₂ molecules and N₂ molecules.", "In a crystal of molecules, the gap in r²SCAN+rVV10 was typically 35 to 45% narrower than by G₀W₀ in our tests."], "values": {"formation_energy_eV_per_atom": -0.543, "energy_above_hull_meV_per_atom": 223, "cohesive_energy_eV_per_atom": 4.97, "band_gap_eV": 2.62, "gap_is_direct": false, "least_direct_gap_eV": 2.64, "density_g_per_cm3": 1.8, "volume_Å3_per_atom": 9.02, "magnetic_order": "none", "covalent_groups_of_non_metals_per_formula_unit": {"C6H4N2O4": 1, "H2O": 1}, "dimensions_of_bonding": 0, "is_polar": false, "nearest_neighbours_Å": {"H–O": 0.98, "C–H": 1.08, "C–O": 1.22, "N–N": 1.32, "C–N": 1.33}, "neighbours": {"C1 and C3": "1 N at 1.33 to 1.34 Å and 2 C at 1.39 to 1.50 Å", "C2 and C5": "1 H at 1.08 Å and 2 C at 1.38 to 1.39 Å (C–C–C 117°)", "C4 and C6": "2 O at 1.22 to 1.30 Å (125 to 126° apart) and 1 C at 1.49 to 1.50 Å", "H1 and H3": "1 C at 1.08 Å", "H2": "1 O at 0.99 Å, facing 1 N at 1.78 Å (O–H···N 173°)", "H4": "1 O at 0.98 Å, facing 1 O at 1.76 Å (O–H···O 164°)", "H5": "1 O at 1.01 Å, facing 1 O at 1.59 Å (O–H···O 174°)", "H6": "1 O at 1.04 Å, facing 1 O at 1.46 Å (O–H···O 171°)", "O1 and O5": "1 C at 1.22 to 1.23 Å", "O2 and O3": "1 H at 1.01 to 1.04 Å and 1 C at 1.30 Å", "O4": "2 H at 0.98 and 0.99 Å (107° apart)", "N1 and N2": "1 N at 1.32 Å and 1 C at 1.33 to 1.34 Å (N–N–C 119 to 121°)"}, "lowest_mixture_of_other_formulas": [{"formula": "NH4HCO3", "space_group": "Pccn", "share_of_atoms": 0.526, "formation_energy_eV_per_atom": -0.965, "structure_is_from": "the Materials Project"}, {"formula": "C3H3O3N3", "space_group": "C2/c", "share_of_atoms": 0.21, "formation_energy_eV_per_atom": -0.711, "structure_is_from": "the Materials Project"}, {"formula": "C", "share_of_atoms": 0.184}, {"formula": "CO2", "space_group": "Pa-3", "share_of_atoms": 0.079, "formation_energy_eV_per_atom": -1.384, "structure_is_from": "the Materials Project"}], "energy_above_that_mixture_meV_per_atom": 223}, "measured": ["Measured at an unlisted temperature: a = 6.963 Å, b = 7.289 Å, c = 8.032 Å, α = 80.30°, β = 77.48° and γ = 70.66° (Acta Crystallographica E, 2004; COD 2204732). The relaxed volume is 8.2% smaller. In the measured cell, the relaxed fractional coordinates put every atom but H within 0.09 Å of its measured place, and every H within 0.27 Å. A measured place of H is often rough, above all where it was found with X-rays, which hardly see H and put it too near the atom that it is bonded to.", "Measured: volume 9.83 Å³/atom (293 K, diffraction).", "Measured: volume 10.20 Å³/atom (293 K, diffraction)."], "structure": {"cell": {"a": 6.821, "b": 7.254, "c": 7.733, "alpha": 80.79, "beta": 74.28, "gamma": 68.97}, "sites": [["C", "2i", 0.0663, 0.2784, 0.2964], ["C", "2i", 0.0931, 0.5724, 0.774], ["C", "2i", 0.1894, 0.8331, 0.835], ["C", "2i", 0.219, 0.3302, 0.3722], ["C", "2i", 0.2271, 0.6303, 0.8424], ["C", "2i", 0.3283, 0.907, 0.9058], ["H", "2i", 0.1079, 0.4187, 0.7731], ["H", "2i", 0.2969, 0.8789, 0.3709], ["H", "2i", 0.3565, 0.5254, 0.8994], ["H", "2i", 0.3544, 0.6466, 0.3985], ["H", "2i", 0.3874, 0.1357, 0.9361], ["H", "2i", 0.4482, 0.2204, 0.5034], ["O", "2i", 0.2141, 0.5022, 0.3593], ["O", "2i", 0.2842, 0.0981, 0.8875], ["O", "2i", 0.349, 0.1796, 0.4462], ["O", "2i", 0.4075, 0.7541, 0.4012], ["O", "2i", 0.4733, 0.7901, 0.9744], ["N", "2i", 0.0325, 0.9705, 0.7677], ["N", "2i", 0.094, 0.0864, 0.298]], "relaxed_in": "r²SCAN+rVV10", "before_relaxation": {"source": "a measured one from the Crystallography Open Database", "space_group": "P-1", "cell": {"a": 6.963, "b": 7.289, "c": 8.032, "alpha": 80.3, "beta": 77.48, "gamma": 70.66}, "sites": [["C", "2i", 0.0682, 0.2782, 0.2929], ["C", "2i", 0.0876, 0.5752, 0.7766], ["C", "2i", 0.1852, 0.8329, 0.8375], ["C", "2i", 0.2189, 0.3302, 0.3697], ["C", "2i", 0.2206, 0.6331, 0.8442], ["C", "2i", 0.3248, 0.907, 0.9076], ["H", "2i", 0.092, 0.443, 0.776], ["H", "2i", 0.312, 0.867, 0.389], ["H", "2i", 0.338, 0.547, 0.905], ["H", "2i", 0.365, 0.665, 0.402], ["H", "2i", 0.385, 0.125, 0.933], ["H", "2i", 0.43, 0.205, 0.486], ["O", "2i", 0.2148, 0.4982, 0.3601], ["O", "2i", 0.2838, 0.0947, 0.8912], ["O", "2i", 0.3467, 0.1817, 0.4412], ["O", "2i", 0.4004, 0.7558, 0.4116], ["O", "2i", 0.4677, 0.791, 0.9733], ["N", "2i", 0.0323, 0.9689, 0.7717], ["N", "2i", 0.0949, 0.0883, 0.2943]]}}, "notes_on_the_results": {"notes": ["DFT reaches this structure both by itself and after a learned potential has taken the relaxation's first steps. No distortion of lower symmetry was looked for, except any that an order of spins or orbitals brings, so the crystal may be unstable against one.", "Its volume ends 8% smaller than in the measured structure from which it began. The calculation leaves out thermal and zero-point expansion.", "The strongest bonds, judged by their lengths, form separate C₆H₄O₄N₂ and H₂O groups, and the shortest contact between those is H–O at 1.46 Å. Between atoms other than H it is O–O at 2.49 Å.", "Another structure of this formula, a measured one (COD 2235554) in space group P-1 too, made of separate C₆H₆O₂N and NO₃ groups, lies 156 meV per atom above the crystal.", "No moments survive from a start with parallel spins.", "The band gap is indirect, from the zone-boundary point k = (0, 0, 0.5) to a point near k = (0.02, 0.36, −0.24). The least direct gap lies at a point near k = (0.03, 0.26, −0.25). Here k is in the reciprocal axes of the conventional cell."]}, "run_times": {"relaxation_and_ground_state": ["The learned potential PET-MAD, first guess at the structure, which DFT may not use (38 atoms): 33 s on 4 vCPUs (AMD EPYC).", "r²SCAN+rVV10 single point, 2 runs (38 atoms, spin-polarised): 6 s (24 k-points) and 30 s (36 k-points) on 16 vCPUs (AMD EPYC).", "r²SCAN+rVV10 relaxation, 4 runs (38 atoms): from 12 s (3×3×3 k-mesh, 5 steps) to 17 s (3×3×3 k-mesh, 12 steps) on 16 vCPUs (AMD EPYC), summing to 60 s.", "r²SCAN+rVV10 relaxation (38 atoms, 36 k-points, 2 steps): 3 s on one H100 GPU.", "r²SCAN+rVV10 single point with band energies, 2 runs (38 atoms, 36 k-points): 9 s (bands at 67 k-points) and 17 s (bands at 125 k-points) on 16 vCPUs (AMD EPYC).", "Together these used 35 vCPU-minutes and 3 s of an H100."]}}